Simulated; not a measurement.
{"formula": "V2Ni3Rh3", "space_group": "Pmmm", "property": "relaxed structure and formation energy", "method": {"name": "r²SCAN", "program": "dft", "known_error": "On magnetic metals in our tests, it missed measured formation enthalpies by 0.08 eV per atom and volumes by 2% on average. Its competing phases and elements may have used any of our builds. Put on one zero, their energies agreed within 0.13 meV per atom in nine of ten, but about one magnetic run in fifty ended in another state."}, "notes": ["A learned potential took the relaxation's first steps, and DFT finished it. No distortion of lower symmetry was looked for, except any that an order of spins or orbitals brings, so the crystal may be unstable against one.", "The hull is built from a list of measured and predicted phases of these elements, in the same method. Most of those were relaxed by a learned potential and then loosely by DFT, which in a few left the potential's cell as it was.", "In our tests the cohesive energies of 22 transition metals missed by 0.4 eV per atom on average, and a compound carries its elements' errors in proportion.", "The states at the Fermi level are averaged over about 0.1 eV.", "A label such as Ni1 counts that element's sites, in the structure's order.", "The formation energy is relative to bcc V, ferromagnetic fcc Ni and fcc Rh.", "Our list of phases has no other structure of this formula, so none was compared."], "caution": "Some of these results are doubtful; see the notes after them.", "values": {"formation_energy_eV_per_atom": -0.304, "energy_above_hull_meV_per_atom": 19, "cohesive_energy_eV_per_atom": 5.26, "band_gap_eV": 0.0, "states_at_fermi_level_per_eV_per_atom": 0.73, "unenhanced_sommerfeld_coefficient_mJ_per_K2_per_mol_of_atoms": 1.73, "density_g_per_cm3": 9.91, "volume_Å3_per_atom": 12.29, "magnetic_order": "ferrimagnetic", "kind_of_order_is_decided_in_this_method": true, "net_moment_μB_per_formula_unit": 0.55, "dimensions_of_bonding": 3, "is_polar": false, "nearest_neighbours_Å": {"Ni–Ni": 2.54, "V–Rh": 2.55, "Ni–Rh": 2.57}, "neighbours": {"V": "6 Rh (2 at 2.55, 2 at 2.57 and 2 at 2.60 Å) and 6 Ni (2 at 2.57 and 4 at 2.63 Å) [cuboctahedron]", "Ni1": "4 Ni at 2.54 Å, 4 V at 2.57 Å and 4 Rh at 2.63 Å [cuboctahedron]", "Ni2": "2 Ni at 2.54 Å, 6 Rh (2 at 2.57, 2 at 2.58 and 2 at 2.60 Å) and 4 V at 2.63 Å [cuboctahedron]", "Rh1": "4 V at 2.55 Å and 8 Ni (4 at 2.57 and 4 at 2.63 Å) [cuboctahedron]", "Rh2": "4 V at 2.57 Å, 4 Ni at 2.60 Å and 4 Rh at 2.63 Å [cuboctahedron]", "Rh3": "4 Ni at 2.58 Å, 4 V at 2.60 Å and 4 Rh at 2.63 Å [cuboctahedron]"}, "shortest_distances_of_other_pairs_Å": {"V–V": 3.52}, "lowest_mixture_of_other_formulas": [{"formula": "VNi3", "space_group": "I4/mmm", "share_of_atoms": 0.5, "formation_energy_eV_per_atom": -0.223, "structure_is_from": "the Materials Project"}, {"formula": "VRh3", "space_group": "P6_3/mmc", "share_of_atoms": 0.5, "formation_energy_eV_per_atom": -0.424, "structure_is_from": "the Materials Project"}], "energy_above_that_mixture_meV_per_atom": 19}, "structure": {"cell": {"a": 3.688, "b": 3.758, "c": 7.096}, "sites": [["V", "2q", 0, 0, 0.2477], ["Ni", "1e", 0, 0.5, 0], ["Ni", "2t", 0.5, 0.5, 0.2462], ["Rh", "1b", 0.5, 0, 0], ["Rh", "1d", 0.5, 0, 0.5], ["Rh", "1g", 0, 0.5, 0.5]], "relaxed_in": "r²SCAN", "before_relaxation": {"source": "a calculated one from the Alexandria database", "space_group": "Pmmm", "cell": {"a": 3.725, "b": 3.781, "c": 7.19}, "sites": [["V", "2q", 0, 0, 0.2474], ["Ni", "1e", 0, 0.5, 0], ["Ni", "2t", 0.5, 0.5, 0.2466], ["Rh", "1b", 0.5, 0, 0], ["Rh", "1d", 0.5, 0, 0.5], ["Rh", "1g", 0, 0.5, 0.5]]}}, "notes_on_the_results": {"notes": ["The VRh₃ in the mixture lies 9 meV per atom below a measured form, which is in space group Pm-3m (COD 1523066).", "DFT often gives a metal weak moments that the real one lacks, so this one's may not be real."]}, "run_times": {"relaxation_and_ground_state": ["The learned potential PET-OMat, first guess at the structure, which DFT may not use (8 atoms): 8 s on 4 vCPUs (AMD EPYC).", "r²SCAN single point (8 atoms, 100 k-points, spin-polarised): 2.5 min on 4 vCPUs (AMD EPYC).", "r²SCAN relaxation (8 atoms, 392 k-points, spin-polarised, 5 steps): 15 s on 16 vCPUs (AMD EPYC).", "r²SCAN single point, 43 runs (8 atoms, light settings): from 12 s (448 k-points) to 59 s (448 k-points, spin-polarised) on 4 vCPUs (AMD EPYC), summing to 22 min.", "r²SCAN single point, 17 runs (spin-polarised): from 14 s (16 atoms, 224 k-points, light settings) to 45 s (16 atoms, 216 k-points, light settings) on 16 vCPUs (AMD EPYC), summing to 6.1 min.", "r²SCAN single point with band energies (8 atoms, 900 k-points, bands at 373 k-points, spin-polarised): 24 s on 16 vCPUs (AMD EPYC).", "Together these used 3.5 vCPU-hours."]}}